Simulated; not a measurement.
{"formula": "CaNi2RhGa4", "space_group": "R-3m", "property": "orbital make-up of the electronic states", "method": {"name": "r²SCAN, with Löwdin's projections of the states", "program": "our DFT code", "known_error": "In our tests on 61 crystals, our DFT code and VASP agreed within 0.05 eV on a centre and 1 point on a share nine times in ten, but another choice of orbitals often changes a share by 10 to 60% of itself, and typically moves a centre by 0.1 eV, or by 0.3 for an early metal's d and 0.7 for a metal's p."}, "notes": ["Our DFT code projects the states on free atoms' orbitals, made orthogonal by Löwdin's method, and our own script averages over energy, so counts and shares are approximate.", "A shell's centre is the mean energy of the middle 80% of its filled states, over all its element's atoms, and its marks are the means around their 10% and 90% points. Its count includes its share of the bonds, so a formally empty shell has one too.", "Energies are from the Fermi level, and states are counted down to −12 eV, or −17 for Ga 4s and Ga 4p. A shell may have gaps between its marks, so its centre is a mean and needn't be a level. Weight in a distant band can pull a mark far out, and the centre too.", "Densities of states are of both spins, and are converged to about 5%, except beside narrow peaks and in dips. Those at the Fermi level are averaged over about 0.1 eV, so beside a steep edge they take in its tail.", "The rest of the states lies in shells that aren't named, such as most elements' outer s, or in no orbital, as between the atoms. Most metals' empty p shells aren't projected on, so their neighbours' counts and shares take in part of that weight.", "The empty d shell of Ca is projected on for the shares, and not for the counts.", "The d shell of Ca is wide enough to take in part of the neighbours' states, so its weight at the Fermi level can be too high."], "structure": {"cell": {"a": 4.056, "c": 27.459}, "sites": [["Ca", "3a", 0, 0, 0], ["Ni", "6c", 0, 0, 0.2265], ["Rh", "3b", 0, 0, 0.5], ["Ga", "6c", 0, 0, 0.1299], ["Ga", "6c", 0, 0, 0.4058]], "relaxed_in": "r²SCAN", "starting_structure": "a calculated one from the Alexandria database"}, "values": {"filled_shells": {"Ni 3d": {"electrons_per_atom": 8.9, "centre_eV": -1.97, "lower_mark_eV": -3.4, "upper_mark_eV": -1.0}, "Rh 4d": {"electrons_per_atom": 8.4, "centre_eV": -3.07, "lower_mark_eV": -5.8, "upper_mark_eV": -1.2}, "Ga 4s": {"electrons_per_atom": 1.2, "centre_eV": -6.71, "lower_mark_eV": -9.7, "upper_mark_eV": -2.1}, "Ga 4p": {"electrons_per_atom": 2.4, "centre_eV": -3.45, "lower_mark_eV": -7.9, "upper_mark_eV": -0.7}}, "states_at_the_fermi_level_per_eV_per_atom": 0.43, "mean_states_per_eV_per_atom_in_ranges_from_the_fermi_level": {"−1.5 to 0 eV": 0.68, "−0.3 to 0 eV": 0.55, "0 to 0.3 eV": 0.34, "0 to 1.5 eV": 0.36}, "shares_at_the_fermi_level_percent": {"Ni 3d": 33, "Ga 4p": 31, "Rh 4d": 15, "Ga 4s": 7, "Ca 3d": 7, "the rest": 6}, "states_at_the_fermi_level_per_eV_per_atom_of_its_element": {"Ca 3d": 0.24, "Ni 3d": 0.56, "Rh 4d": 0.53, "Ga 4s": 0.061, "Ga 4p": 0.27}}, "ground_state": {"method": "r²SCAN", "program": "our DFT code", "energy_above_hull_meV_per_atom": 80, "magnetic_order": "none"}, "notes_on_the_results": {"notes": ["Within 1.5 eV of the Fermi level the density of states, per eV and atom and averaged over about 0.1 eV, is highest (2.04) at the lower end of that range. Within 1.5 eV of the Fermi level it is lowest (0.31) at +1.15 eV."]}, "run_times": {"this_property": ["Our DFT code, r²SCAN single point with density of states, 2 runs (8 atoms, 10×10×10 k-mesh, 19×19×19 k-mesh for the density of states): 32 to 34 s each on 16 vCPUs (AMD EPYC).", "Of these, the runs added for the analysis of the shells (methods run: r²SCAN) used 9.1 vCPU-minutes.", "Of these, the runs added for the analysis of the Fermi level (methods run: r²SCAN) used 8.5 vCPU-minutes.", "A calculation may also rest on runs that weren't added for it."]}}